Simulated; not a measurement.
{"formula": "AgIn3P2Se2", "space_group": "P-4m2", "property": "self-trapping of a carrier as a small polaron", "of": {"carrier": "electron"}, "method": {"name": "r²SCAN+rVV10 supercell at one k-point, searched from several distortions in PBEsol, with the carrier's self-interaction avoided by taking its energy from an orbital of the distorted, neutral cell and its forces from a run with a twentieth of it", "program": "VASP 6.6.1, with our DFT code for the permittivities", "known_error": "In 34 cases in oxides and halides, of which only three were free holes, it agreed with measurement on whether a carrier traps itself."}, "notes": ["A starting distortion around a single atom was calculated for In, and for no other element.", "Only a few of the crystal's bonds and sites were distorted, so a trap elsewhere isn't ruled out.", "The remaining notes are on the crystal's structure and ground state.", "r²SCAN+rVV10 puts Cu's and Ag's filled d levels too high, so such a compound's gap is typically 0.6 to 1.1 eV too narrow, and can close."], "structure": {"cell": {"a": 4.175, "c": 12.172}, "sites": [["Ag", "1a", 0, 0, 0], ["In", "1d", 0, 0, 0.5], ["In", "2f", 0.5, 0.5, 0.2597], ["P", "2g", 0, 0.5, 0.3795], ["Se", "2g", 0, 0.5, 0.8686]], "relaxed_in": "r²SCAN+rVV10", "starting_structure": "a calculated one, made by putting other elements into a structure from the Materials Project or the Crystallography Open Database and relaxing it with the learned potential PET-OMat"}, "values": {"trapping_energy_eV": 0.0}, "ground_state": {"method": "r²SCAN+rVV10", "program": "our DFT code", "energy_above_hull_meV_per_atom": 12, "magnetic_order": "none"}, "notes_on_the_results": {"notes": ["The supercell has 64 atoms, and its images lie 11.8 Å apart. In that cell, at one mean-value k-point, away from Γ, VASP relaxed three starting distortions with PBEsol, in which none bound the electron, and then the likeliest of them with r²SCAN+rVV10. In r²SCAN+rVV10, at that k-point, the undistorted cell's lowest empty orbital is 40% on In, 28% on Se, 24% on P and 8% on Ag, counting only what lies within spheres about the atoms, which would miss much of it if it is s-like.", "No self-trapped electron was found. From the likeliest starting structure it spread too far to count as localised in both functionals, even when the forces that it exerts on the atoms were artificially increased. So the trapping energy is given as 0. A large polaron, wider than the cell, isn't ruled out."]}, "run_times": {"this_property": ["Our DFT code, r²SCAN single point, 2 runs (8 atoms): 8 s (50 k-points) and 14 s (243 k-points) on 4 vCPUs (AMD EPYC).", "Our DFT code, r²SCAN single point with band energies, 2 runs (8 atoms, 128 k-points): 12 s (bands at 3 k-points) and 20 s (bands at 78 k-points) on 4 vCPUs (AMD EPYC).", "Our DFT code, r²SCAN DFPT permittivity and Born charges with their ground state (8 atoms, 36 k-points): 3.8 min on 4 vCPUs (AMD EPYC).", "Our DFT code, r²SCAN DFPT Γ-point phonons with their ground state (8 atoms, 36 k-points): 12 min on 4 vCPUs (AMD EPYC)."]}}